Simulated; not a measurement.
{"formula": "Sc3SbS", "space_group": "C2/c", "property": "orbital make-up of the electronic states", "method": {"name": "r²SCAN, with Löwdin's projections of the states", "program": "our DFT code", "known_error": "In our tests on 61 crystals, our DFT code and VASP agreed within 0.05 eV on a centre and 1 point on a share nine times in ten, but another choice of orbitals often changes a share by 10 to 60% of itself, and typically moves a centre by 0.1 eV, or by 0.3 for an early metal's d and 0.7 for a metal's p."}, "notes": ["Our DFT code projects the states on free atoms' orbitals, made orthogonal by Löwdin's method, and our own script averages over energy, so counts and shares are approximate.", "A shell's centre is the mean energy of the middle 80% of its filled states, over all its element's atoms, and its marks are the means around their 10% and 90% points. Its count includes its share of the bonds, so a formally empty shell has one too.", "Energies are from the Fermi level, and states are counted down to −17 eV. A shell may have gaps between its marks, so its centre is a mean and needn't be a level. Weight in a distant band can pull a mark far out, and the centre too.", "Densities of states are of both spins, and are converged to about 5%, except beside narrow peaks and in dips. Those at the Fermi level are averaged over about 0.1 eV, so beside a steep edge they take in its tail.", "The rest of the states lies in shells that aren't named, such as most elements' outer s, or in no orbital, as between the atoms. Most metals' empty p shells aren't projected on, so their neighbours' counts and shares take in part of that weight.", "The d shell of Sc is wide enough to take in part of the neighbours' states, so its weight in the filled states and at the Fermi level can be too high.", "These states are calculated without spin–orbit coupling, which would split Sb 5p."], "structure": {"cell": {"a": 11.005, "b": 13.105, "c": 6.112, "beta": 97.4}, "sites": [["Sc", "8f", 0.1009, 0.1436, 0.0412], ["Sc", "8f", 0.1301, 0.2956, 0.6264], ["Sc", "8f", 0.135, 0.428, 0.1156], ["Sb", "8f", 0.1684, 0.0814, 0.52], ["S", "4e", 0, 0.2902, 0.25], ["S", "4e", 0, 0.5632, 0.25]], "relaxed_in": "r²SCAN", "starting_structure": "a calculated one from the Alexandria database"}, "values": {"filled_shells": {"Sc 3d": {"electrons_per_atom": 1.9, "centre_eV": -2.06, "lower_mark_eV": -6.9, "upper_mark_eV": -0.2}, "Sb 5s": {"electrons_per_atom": 1.6, "centre_eV": -9.95, "lower_mark_eV": -10.6, "upper_mark_eV": -7.8}, "Sb 5p": {"electrons_per_atom": 4.0, "centre_eV": -3.07, "lower_mark_eV": -4.7, "upper_mark_eV": -1.8}, "S 3p": {"electrons_per_atom": 4.7, "centre_eV": -5.51, "lower_mark_eV": -6.5, "upper_mark_eV": -4.1}}, "states_at_the_fermi_level_per_eV_per_atom": 0.72, "mean_states_per_eV_per_atom_in_ranges_from_the_fermi_level": {"−1.5 to 0 eV": 0.53, "−0.3 to 0 eV": 0.61, "0 to 0.3 eV": 0.61, "0 to 1.5 eV": 0.88}, "shares_at_the_fermi_level_percent": {"Sc 3d": 86, "Sb 5p": 3, "S 3p": 1, "the rest": 10}, "states_at_the_fermi_level_per_eV_per_atom_of_its_element": {"Sc 3d": 1.03, "Sb 5s": 0.006, "Sb 5p": 0.11, "S 3p": 0.047}}, "ground_state": {"method": "r²SCAN", "program": "our DFT code", "energy_above_hull_meV_per_atom": 117, "magnetic_order": "none"}, "notes_on_the_results": {"notes": ["Within 1.5 eV of the Fermi level the density of states, per eV and atom and averaged over about 0.1 eV, is highest (1.33) at the upper end of that range. Unaveraged, it is under 0.002, as in a gap or a very light band, from about −1.68 to −1.48 eV."]}, "run_times": {"this_property": ["Our DFT code, r²SCAN single point with density of states (20 atoms, 150 k-points, 704-point k-mesh for the density of states): 78 s on 16 vCPUs (AMD EPYC)."]}}